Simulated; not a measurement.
{"title": "Selective deposition: binding and first reactions of Mo(NtBu)₂(NMe₂)₂ [bis(tert-butylimido)bis(dimethylamido)molybdenum] on bare Pt(111)", "notation": "A star marks what is bound to the surface. NtBu is tert-butylimido and NMe₂ is dimethylamido.", "series": [{"series": "Selective deposition: Mo(NtBu)₂(NMe₂)₂ [bis(tert-butylimido)bis(dimethylamido)molybdenum] on each surface", "what_changes": "the surface"}, {"series": "Selective deposition: each precursor on bare Pt(111)", "what_changes": "the precursor"}], "method": {"slab": "The slab was cut from the bulk crystal, with 4 atomic layers. The lowest 2 are held at the bulk's places. For this record DFT relaxed all but the 32 held atoms of the slab's 64 (Pt₆₄), in a periodic cell of 11.10 by 11.10 Å at 120° (1.07 nm²) that is 30 Å high.", "dft": "Plane-wave PAW DFT, with a cutoff of 570 eV (around which the plane waves fade out), a 3×3 mesh of k-points centred on Γ, Gaussian smearing of 0.2 eV and a dipole correction. Each gas is one molecule in a box, at the same cutoff. Structures were converged on r²SCAN+rVV10's own forces, to 0.03 eV/Å unless a doubt says otherwise, by our optimiser, in which a learned potential only chooses the next point. Each energy is then a single point with a search for lower electronic states, magnetic ones included. The values in optB88-vdW, rev-vdW-DF2 and RPBE are such single points on r²SCAN+rVV10's structures, and not those methods' own minima or saddles. RPBE has no dispersion term, so can put a state that dispersion binds, as it does a large adsorbed molecule, far too high.", "search_for_poses": "Poses of the whole molecule were proposed by the learned potential PET-MAD-S 1.6.0 and another learned potential, from 240 starts and by brief heating. DFT relaxed 6 of the lowest. The bound state is the lowest that stayed whole, of those and of the reactions' own starts, and a lower one may exist.", "search_for_reactions": "The sorts of reaction were chosen by rule, from the molecule's groups and the face's sites. Each was searched with the potential PET-MAD (PET-MAD-S 1.6, learned from r²SCAN without spin), with D3(BJ) added, from many docked starts at a few sites of each kind and from the lowest poses, by climbing from half-made bonds and by driving them. DFT followed the likeliest paths of the likeliest sorts, going by their tops and by how firmly their products are held. A product is its own path's, and a lower one may lie at another site. A saddle has a negative curvature in DFT, and was followed down on both sides. No barrier was searched for between the gas, the bound state and a path's own start. A lower path, or another reaction altogether, may exist.", "warnings": "The optimiser's points go through the program's interface for dynamics, which can warn of a trajectory's energy whenever the search jumps to an unrelated structure. A real change of electronic state at a given structure shows against its single point, and is then listed as a doubt.", "states": "All of these are r²SCAN+rVV10's, unless a key names another method. An atom's number is its place in the cell, and a bonded neighbour is any atom within about 1.3 times the sum of the covalent radii, which at a saddle can be a mere contact. Energies count from the surface before the step, with any arriving gas far away. An imaginary wavenumber is from DFT's curvature along a direction that the optimiser's model gave, so its size is a lower limit. Where a molecule has no bound empty level, its LUMO is a state of its box. A d band's centre is taken from 10 eV below the Fermi level to 5 eV above. The dipole is the whole cell's, and is positive where its positive end is on top. Lists of vibrations hold the other atoms still, and so can give a smaller imaginary one. Positions are those of the molecule and the atoms that hold it, with the vacuum along +z."}, "known_errors": ["This method's transition states missed our check against measurements: r²SCAN+rVV10 put 18 of 19, mostly of small molecules on silicon and metals, lower against the gas than experiments do, and was off by 0.38 eV on average (76% of their mean size, or 3.7 decades in a rate at 250 °C), and rev-vdW-DF2 by 0.30 eV (59%). A second check judged r²SCAN+rVV10's mean errors by pass marks that we fixed beforehand. Its measurements are mostly of small molecules, and its desorptions mostly of weakly bound ones, near 200 K. The 55 free-energy barriers to desorption from metals were 22% off, mostly too high, which passes, but is no better than guessing one value for all (rev-vdW-DF2 was 30% off, mostly too low, and misses). Without Au and Ag r²SCAN+rVV10's error is 32%, which would miss. The 31 on bare oxides and graphite were 18% off, which passes (rev-vdW-DF2 was 29% off, and misses). The 20 prefactors of desorption were 1.5 decades off, mostly too high, which only just passes, but is no better than guessing one value for all. The 16 free-energy barriers to a first reaction on metals were 26% off, mostly too low, which misses (rev-vdW-DF2 was 26% off, mostly too low, and misses). The 14 free-energy barriers to a layer's decomposition on metals were 51% off, mostly too high, which misses, and is no better than guessing one value for all (rev-vdW-DF2 was 50% off, and misses). The worst was four times too high, in a perfect layer that left its fragments no free site, and 3 more layers gave no value. The 10 chances that a precursor reacts at a collision were 4.2 decades off, too high in 8, which misses, and is no better than guessing one value for all (rev-vdW-DF2 was 4.0 decades off, too high in 8, and misses). About half of those references are our estimates from the dose that saturates a face, whereas the calculation is for its best site. The 12 chances that H₂ or CH₄ reacts at a collision with a metal were 1.6 decades off, too high in 12, which passes (rev-vdW-DF2 was 1.0 decades off, too high in 10, and passes). The 43 full layers' densities were 27% off, which misses. On metals the outcome was right for 42 of 43 molecules that react on heating, and 18 of 27 that leave whole, which misses. Another 5 of its slowest cases hadn't ended. No rate was checked for a precursor of Mo, Ru or Hf, on a native oxide, or for any precursor on a layer.", "In r²SCAN+rVV10, 39 bound states moved by 0.02 eV on average (1% of the binding), and by 0.2 eV at most. The tops of 34 fastest reactions moved by 0.11 eV (11% of the barrier): four were lower by 0.1 to 0.5 eV, and three were higher, the worst by 0.8 and 1.2 eV. Once a slower reaction's top fell by 0.5 eV, which made it the fastest. Both searches share their potentials and their rules for sites, so they can miss the same path.", "Outside the rates, energies are electronic ones, extrapolated to no smearing, with no zero-point, thermal or entropy terms and no spin–orbit coupling. They hold for this slab and coverage, and the slab's size wasn't varied for this case.", "The face is one ideal slab, without steps, defects or impurities other than any that its description names, and it carries one such molecule in each cell.", "These are calculated steps on ideal slabs, and no forecast of whether or where a film grows, even where the methods agree. A rule that we built on such steps called 22 of 50 published cases of selective deposition rightly (44%), where always saying “no selectivity” gets 25."], "doubts": ["Some of these results are doubtful; see the notes after them."], "binding": {"value": {"quantity": "adsorption energy, which is negative where it binds. With its sign turned it's the barrier to desorption, if none lies in the way of adsorption", "eV": {"r²SCAN+rVV10": -3.85, "optB88-vdW": -3.12, "rev-vdW-DF2": -2.96, "RPBE": 0.94}, "agreement": "The slab's 3 methods with dispersion agree on the sign, and span 0.89 eV, or 23% of r²SCAN+rVV10's value. RPBE, without dispersion, has the opposite sign to r²SCAN+rVV10."}, "relaxed_poses_above_the_lowest_in_r²SCAN+rVV10_eV": "0.00, 0.17, 0.25, 0.25, 0.26, 0.50. These are the relaxations' own energies, before any search for a lower magnetic state.", "held_by": "3 bonds between its Mo and the face's Pt and 3 bonds between its N and the face's Pt", "shortest_distances_Å": {"its Mo to the face's Pt": 2.6, "its N to the face's Pt": 2.09}, "its_most_stretched_bond": "Mo–N, by 14%", "states": {"the surface alone": {"bonded_neighbours_Å": {"Pt53": "9 Pt at 2.78 to 2.79", "Pt56": "9 Pt at 2.78 to 2.79"}, "bader_charges_e": {"Pt53": -0.05, "Pt56": -0.05}, "work_function_eV": 5.82, "d_band_centres_from_the_fermi_level_eV": {"Pt53": -2.42, "Pt56": -2.42}, "dipole_e_Å": 0.0}, "the free molecule": {"bonded_neighbours_Å": {"Mo65": "N70 1.76, N84 1.76, N95 1.97, N104 1.97", "N104": "C105 1.45, C103 1.45, Mo65 1.97"}, "bader_charges_e": {"Mo65": 2.28, "N104": -1.19}, "homo_lumo_gap_eV": {"r²SCAN+rVV10": 3.37}}, "the bound molecule": {"bonded_neighbours_Å": {"Pt53": "N104 2.09, 9 Pt at 2.77 to 2.90", "Pt56": "Mo65 2.60, 9 Pt at 2.72 to 3.04", "Mo65": "N84 1.76, N70 1.84, N104 2.23, N95 2.24, Pt56 2.60, Pt52 2.78, Pt51 3.28", "N104": "C103 1.47, C105 1.47, Pt53 2.09, Mo65 2.23"}, "bader_charges_e": {"Pt53": 0.16, "Pt56": -0.28, "Mo65": 2.09, "N104": -1.03, "sum over the atoms from the gas": 0.37}, "work_function_eV": 3.43, "dipole_e_Å": 1.41}}, "vibrations": {"method": "r²SCAN+rVV10, harmonic, with imaginary wavenumbers written as negative", "moving_atoms": "C12H30MoN4", "zero_point_energy_less_the_reactants_eV": 0.1, "wavenumbers_per_cm": [3153, 3142, 3132, 3124, 3122, 3119, 3113, 3110, 3109, 3107, 3101, 3096, 3067, 3056, 3051, 3046, 3032, 3030, 3026, 3021, 3017, 3017, 3004, 3002, 2974, 2961, 2953, 2936, 2934, 2911, 1505, 1498, 1491, 1487, 1484, 1480, 1474, 1471, 1470, 1470, 1464, 1461, 1460, 1456, 1446, 1443, 1443, 1441, 1438, 1430, 1424, 1420, 1405, 1397, 1395, 1395, 1374, 1370, 1367, 1362, 1225, 1220, 1217, 1216, 1213, 1211, 1204, 1166, 1154, 1150, 1144, 1139, 1136, 1088, 1085, 1038, 1037, 1035, 1029, 1014, 1008, 979, 950, 948, 930, 919, 918, 914, 914, 912, 807, 804, 639, 581, 573, 544, 536, 530, 507, 503, 492, 487, 404, 397, 382, 373, 368, 346, 329, 322, 320, 314, 307, 303, 299, 284, 280, 270, 267, 263, 252, 242, 235, 226, 207, 198, 193, 191, 186, 176, 148, 138, 129, 121, 91, 88, 75, 68, 51, 42, 41]}, "positions_Å": "Pt51 -2.77 11.23 12.98; Pt52 -4.41 13.63 13.06; Pt53 -2.77 16.01 12.96; Pt56 -1.38 13.62 12.94; Mo65 -2.65 13.62 15.21; C66 -6.39 14.95 16.13; C67 -5.64 13.61 16.13; C68 -6.66 12.52 15.78; C69 -5.11 13.35 17.54; N70 -4.49 13.62 15.18; H71 -6.58 15.30 15.11; H72 -5.84 15.72 16.68; H73 -7.35 14.80 16.62; H74 -6.21 11.55 15.59; H75 -7.36 12.42 16.62; H76 -7.24 12.80 14.90; H77 -4.36 14.10 17.82; H78 -4.66 12.36 17.62; H79 -5.94 13.42 18.24; C80 -1.73 12.40 18.93; C81 -1.31 13.63 18.11; C82 -1.70 14.88 18.92; C83 0.20 13.62 17.86; N84 -2.00 13.63 16.84; H85 -2.81 12.39 19.08; H86 -1.43 11.47 18.44; H87 -1.25 12.44 19.91; H88 -1.38 15.80 18.43; H89 -2.78 14.92 19.07; H90 -1.22 14.84 19.90; H91 0.49 12.73 17.30; H92 0.74 13.62 18.81; H93 0.50 14.49 17.28; C94 -1.16 10.92 15.50; N95 -2.48 11.40 15.04; C96 -3.48 10.60 15.75; H97 -1.02 9.87 15.24; H98 -0.35 11.51 15.07; H99 -1.12 11.03 16.59; H100 -3.32 9.54 15.55; H101 -4.48 10.87 15.42; H102 -3.38 10.78 16.83; C103 -3.52 16.63 15.72; N104 -2.50 15.84 15.02; C105 -1.19 16.33 15.50; H106 -4.50 16.41 15.30; H107 -3.32 17.70 15.60; H108 -3.50 16.38 16.79; H109 -1.17 16.24 16.59; H110 -1.05 17.38 15.23; H111 -0.37 15.74 15.08"}, "reactions": [{"sort": "scission of one of its C–H bonds", "equation": "Mo(NtBu)₂(NMe₂)₂ → C₁₂H₂₉MoN₄* + H*, by C–H scission", "reacting_bonds": {"where_the_path's_search_began": "at a C bonded to three H and one N, with the molecule's H brought to a Pt atom bonded to nine Pt, and its C to a Pt atom bonded to nine Pt", "bonds_to_break": ["C94–H98"], "pairs_that_the_search_drew_together": ["H98–Pt55", "C94–Pt51"]}, "outcome": "One saddle was found on the path.", "doubts": ["Some of these results are doubtful; see the notes after them."], "values": [{"quantity": "barrier, from the bound molecule to the highest saddle", "eV": {"r²SCAN+rVV10": 0.7, "optB88-vdW": 0.84, "rev-vdW-DF2": 0.72, "RPBE": 0.86}, "agreement": "The slab's 3 methods with dispersion span 0.14 eV, or 20% of r²SCAN+rVV10's value."}, {"quantity": "energy of the highest saddle, from the reactants apart", "eV": {"r²SCAN+rVV10": -3.15, "optB88-vdW": -2.28, "rev-vdW-DF2": -2.24, "RPBE": 1.8}, "agreement": "The slab's 3 methods with dispersion agree on the sign, and span 0.91 eV, or 29% of r²SCAN+rVV10's value. RPBE, without dispersion, has the opposite sign to r²SCAN+rVV10."}, {"quantity": "reaction energy with all the products on the surface, from the reactants apart", "eV": {"r²SCAN+rVV10": -4.32, "optB88-vdW": -3.41, "rev-vdW-DF2": -3.35, "RPBE": 0.68}, "agreement": "The slab's 3 methods with dispersion agree on the sign, and span 0.97 eV, or 22% of r²SCAN+rVV10's value. RPBE, without dispersion, has the opposite sign to r²SCAN+rVV10."}], "states": [{"state": "the path's start", "is": "a minimum", "energy_eV": -3.85, "lengths_Å": {"C94–H98": 1.1, "H98–Pt55": 2.38, "C94–Pt51": 3.01}, "bonded_neighbours_Å": {"Pt51": "N95 2.09, 9 Pt at 2.77 to 2.91, Mo65 3.28", "Pt55": "9 Pt at 2.72 to 2.80", "C94": "H99 1.09, H98 1.10, H97 1.10, N95 1.47", "H98": "C94 1.10"}, "bader_charges_e": {"Pt51": 0.16, "Pt55": -0.06, "C94": 0.32, "H98": 0.03, "sum over the atoms from the gas": 0.37}, "work_function_eV": 3.44, "dipole_e_Å": 1.4, "other_bonds_since_the_reactants": "Pt51–Mo65, Pt51–N95, Pt52–Mo65, Pt52–N70, Pt53–N104 and Pt56–Mo65 formed"}, {"state": "the saddle", "is": "a saddle", "energy_eV": -3.15, "lengths_Å": {"C94–H98": 1.46, "H98–Pt55": 1.62, "C94–Pt51": 2.91}, "imaginary_wavenumber_per_cm": 883, "bonded_neighbours_Å": {"Pt51": "N95 2.09, 9 Pt at 2.76 to 2.87", "Pt55": "H98 1.62, C94 2.21, 9 Pt at 2.76 to 2.85", "C94": "H97 1.09, H99 1.10, N95 1.46, Pt55 2.21", "H98": "Pt55 1.62"}, "bader_charges_e": {"Pt51": 0.15, "Pt55": 0.02, "C94": 0.22, "H98": 0.11, "sum over the atoms from the gas": 0.4}, "work_function_eV": 3.39, "dipole_e_Å": 1.43, "other_bonds_since_the_reactants": "Pt51–N95, Pt52–Mo65, Pt52–N70, Pt53–Mo65, Pt53–N104 and Pt56–Mo65 formed"}, {"state": "the path's end", "is": "a minimum", "energy_eV": -4.32, "lengths_Å": {"C94–H98": 3.86, "H98–Pt55": 3.26, "C94–Pt51": 2.86}, "bonded_neighbours_Å": {"Pt51": "N95 2.10, 9 Pt at 2.71 to 2.87", "Pt55": "C94 2.05, 9 Pt at 2.71 to 2.85", "C94": "H99 1.09, H97 1.09, N95 1.46, Pt55 2.05", "H98": "Pt60 1.83, Pt59 1.85, Pt64 1.85"}, "bader_charges_e": {"Pt51": 0.15, "Pt55": 0.07, "C94": 0.27, "H98": -0.07, "sum over the atoms from the gas": 0.24}, "work_function_eV": 3.53, "dipole_e_Å": 1.35, "other_bonds_since_the_reactants": "Pt51–N95, Pt52–Mo65, Pt52–N70, Pt53–Mo65, Pt53–N104, Pt55–C94, Pt56–Mo65, Pt59–H98 and 2 more formed"}], "vibrations_at_its_top": {"method": "r²SCAN+rVV10, harmonic, with imaginary wavenumbers written as negative", "moving_atoms": "C12H30MoN4Pt", "zero_point_energy_less_the_reactants_eV": -0.05, "wavenumbers_per_cm": [3159, 3126, 3120, 3117, 3114, 3113, 3111, 3106, 3103, 3098, 3097, 3087, 3069, 3052, 3044, 3041, 3033, 3026, 3025, 3020, 3013, 3012, 3002, 2984, 2982, 2973, 2969, 2946, 2931, 2017, 1504, 1496, 1490, 1486, 1484, 1480, 1474, 1470, 1467, 1466, 1463, 1461, 1459, 1456, 1447, 1445, 1442, 1437, 1430, 1425, 1408, 1404, 1400, 1397, 1374, 1370, 1368, 1365, 1226, 1219, 1218, 1217, 1213, 1207, 1205, 1191, 1172, 1155, 1146, 1145, 1142, 1113, 1089, 1043, 1038, 1037, 1034, 1028, 1017, 988, 952, 948, 931, 927, 921, 918, 914, 913, 841, 804, 803, 642, 639, 578, 573, 539, 535, 525, 505, 489, 483, 410, 400, 393, 383, 376, 369, 368, 345, 327, 317, 306, 305, 296, 290, 286, 282, 271, 264, 256, 239, 235, 230, 207, 203, 198, 188, 184, 178, 171, 143, 132, 126, 118, 107, 95, 89, 86, 81, 70, 55, 51, 41, -887]}, "positions_Å": {"the saddle": "Pt51 2.76 1.60 12.91; Pt52 1.14 3.97 13.07; Pt53 2.74 6.40 12.94; Pt55 5.52 1.56 12.88; Pt56 4.16 4.06 12.86; Mo65 3.02 4.03 15.14; C66 -0.84 4.95 16.17; C67 0.09 3.72 16.16; C68 -0.79 2.50 15.85; C69 0.70 3.56 17.55; N70 1.19 3.87 15.18; H71 -1.12 5.24 15.16; H72 -0.37 5.80 16.67; H73 -1.75 4.69 16.72; H74 -0.21 1.61 15.63; H75 -1.43 2.30 16.71; H76 -1.43 2.70 14.99; H77 1.34 4.41 17.79; H78 1.30 2.65 17.62; H79 -0.10 3.51 18.29; C80 4.59 2.62 18.54; C81 4.66 4.00 17.88; C82 4.15 5.04 18.89; C83 6.11 4.32 17.48; N84 3.82 4.02 16.71; H85 3.56 2.37 18.80; H86 4.98 1.84 17.88; H87 5.19 2.62 19.45; H88 4.18 6.05 18.48; H89 3.12 4.81 19.19; H90 4.78 5.02 19.79; H91 6.48 3.61 16.74; H92 6.76 4.28 18.36; H93 6.18 5.32 17.04; C94 4.80 1.47 14.97; N95 3.39 1.82 14.89; C96 2.65 0.91 15.79; H97 4.97 0.39 15.09; H98 5.72 2.37 14.26; H99 5.28 1.99 15.81; H100 2.85 -0.13 15.52; H101 1.59 1.10 15.69; H102 2.96 1.09 16.83; C103 1.88 6.91 15.71; N104 2.99 6.24 15.01; C105 4.23 6.85 15.52; H106 0.93 6.59 15.29; H107 1.97 8.00 15.59; H108 1.92 6.66 16.78; H109 4.24 6.74 16.61; H110 4.27 7.91 15.26; H111 5.11 6.35 15.10", "the path's end": "Pt51 2.78 1.62 12.92; Pt52 1.16 3.97 13.08; Pt53 2.74 6.41 12.94; Pt55 5.49 1.58 12.89; Pt56 4.16 4.06 12.85; Pt59 8.26 1.54 12.83; Pt60 6.85 4.05 12.84; Pt64 -1.51 4.03 12.80; Mo65 3.05 4.02 15.15; C66 -0.89 4.80 16.13; C67 0.14 3.67 16.21; C68 -0.59 2.34 16.01; C69 0.77 3.67 17.61; N70 1.22 3.84 15.20; H71 -1.27 4.92 15.11; H72 -0.49 5.75 16.47; H73 -1.74 4.54 16.77; H74 0.06 1.48 16.19; H75 -1.42 2.28 16.71; H76 -0.99 2.25 14.99; H77 1.28 4.62 17.80; H78 1.48 2.86 17.72; H79 -0.03 3.55 18.35; C80 4.83 2.56 18.36; C81 4.76 4.00 17.83; C82 4.23 4.92 18.93; C83 6.16 4.45 17.39; N84 3.86 4.03 16.70; H85 3.84 2.23 18.68; H86 5.21 1.88 17.60; H87 5.50 2.53 19.22; H88 4.16 5.95 18.59; H89 3.24 4.59 19.25; H90 4.90 4.89 19.79; H91 6.54 3.83 16.58; H92 6.86 4.39 18.23; H93 6.15 5.48 17.04; C94 4.90 1.57 14.85; N95 3.46 1.83 14.89; C96 2.78 0.87 15.76; H97 5.13 0.59 15.28; H98 8.22 3.17 13.69; H99 5.48 2.37 15.31; H100 3.11 -0.15 15.52; H101 1.71 0.93 15.60; H102 3.02 1.08 16.81; C103 1.83 6.88 15.69; N104 2.96 6.24 15.01; C105 4.18 6.88 15.53; H106 0.89 6.53 15.26; H107 1.88 7.97 15.56; H108 1.87 6.65 16.76; H109 4.18 6.76 16.62; H110 4.19 7.95 15.28; H111 5.08 6.41 15.12"}, "notes_on_the_results": {"doubts": ["The program warned of the electronic state or energy of the surface before the step (unconfirmed nonmagnetic state).", "The program warned of the electronic state or energy of the path's start (unconfirmed nonmagnetic state).", "The program warned of the electronic state or energy of the saddle (unconfirmed nonmagnetic state).", "The program warned of the electronic state or energy of the path's end (unconfirmed nonmagnetic state)."]}}, {"sort": "scission of its Mo–NMe₂ bond", "equation": "Mo(NtBu)₂(NMe₂)₂ → Mo(NtBu)₂(NMe₂)* + NMe₂*", "reacting_bonds": {"where_the_path's_search_began": "with the molecule's Mo brought to a Pt atom bonded to nine Pt, and its N to a Pt atom bonded to nine Pt", "bonds_to_break": ["Mo65–N95"], "pairs_that_the_search_drew_together": ["Mo65–Pt52", "N95–Pt51"]}, "outcome": "One saddle was found on the path. The product has a lower form, which a learned potential found and DFT relaxed, and the way to it wasn't calculated. The reaction energy is that form's.", "doubts": ["Some of these results are doubtful; see the notes after them."], "values": [{"quantity": "barrier, from the bound molecule to the highest saddle", "eV": {"r²SCAN+rVV10": 0.4, "optB88-vdW": 0.36, "rev-vdW-DF2": 0.38, "RPBE": 0.34}, "agreement": "The slab's 3 methods with dispersion span 0.04 eV, or 10% of r²SCAN+rVV10's value."}, {"quantity": "energy of the highest saddle, from the reactants apart", "eV": {"r²SCAN+rVV10": -3.45, "optB88-vdW": -2.76, "rev-vdW-DF2": -2.59, "RPBE": 1.28}, "agreement": "The slab's 3 methods with dispersion agree on the sign, and span 0.86 eV, or 25% of r²SCAN+rVV10's value. RPBE, without dispersion, has the opposite sign to r²SCAN+rVV10."}, {"quantity": "reaction energy with all the products on the surface, from the reactants apart", "eV": {"r²SCAN+rVV10": -4.05, "optB88-vdW": -3.28, "rev-vdW-DF2": -3.13, "RPBE": 0.86}, "agreement": "The slab's 3 methods with dispersion agree on the sign, and span 0.92 eV, or 23% of r²SCAN+rVV10's value. RPBE, without dispersion, has the opposite sign to r²SCAN+rVV10."}], "notes": ["In the potential, 1 of the 15 paths that were found reached the product with no saddle."], "states": [{"state": "the saddle", "is": "a saddle", "energy_eV": -3.45, "lengths_Å": {"Mo65–N95": 3.1, "Mo65–Pt52": 2.77, "N95–Pt51": 2.04}, "imaginary_wavenumber_per_cm": 49, "bonded_neighbours_Å": {"Pt51": "N95 2.04, 9 Pt at 2.74 to 2.95", "Pt52": "N70 2.11, 9 Pt at 2.71 to 3.02, Mo65 2.77", "Mo65": "N84 1.75, N70 1.85, N104 2.08, Pt56 2.53, Pt52 2.77, Pt53 2.86", "N95": "C94 1.45, C96 1.45, Pt51 2.04"}, "bader_charges_e": {"Pt51": 0.21, "Pt52": 0.07, "Mo65": 2.01, "N95": -0.95, "sum over the atoms from the gas": 0.36}, "work_function_eV": 3.65, "dipole_e_Å": 1.28, "other_bonds_since_the_reactants": "Pt52–N70, Pt53–Mo65, Pt53–N104 and Pt56–Mo65 formed"}, {"state": "the settled product", "bonded_neighbours_Å": {"Pt51": "N95 2.15, 9 Pt at 2.74 to 3.01", "Pt52": "N70 2.10, 9 Pt at 2.74 to 3.02, Mo65 2.82", "Mo65": "N84 1.75, N70 1.85, N104 2.07, Pt56 2.50, Pt53 2.74, Pt52 2.82", "N95": "C94 1.46, C96 1.47, Pt50 2.09, Pt51 2.15"}, "bader_charges_e": {"Pt51": 0.13, "Pt52": 0.09, "Mo65": 1.98, "N95": -0.93}, "work_function_eV": 3.54, "dipole_e_Å": 1.35}], "notes_on_the_results": {"doubts": ["At the saddle none of the step's own bonds is clearly forming or breaking: each is either well beyond a bond's length or little changed by the unstable mode, in which H101 moves most. So it's either a very loose saddle or that of another motion on the way, such as a group's turning. Values that rest on it are this path's, and a better path may lie lower.", "The program warned of the electronic state or energy of the surface before the step (unconfirmed nonmagnetic state).", "The program warned of the electronic state or energy of the path's start (unconfirmed nonmagnetic state).", "The program warned of the electronic state or energy of the saddle (unconfirmed nonmagnetic state).", "The program warned of the electronic state or energy of the path's end (unconfirmed nonmagnetic state).", "The program warned of the electronic state or energy of the settled product (unconfirmed nonmagnetic state)."]}}], "other_sorts_that_were_searched": [{"sort": "scission of its Mo–NtBu bond", "equation": "Mo(NtBu)₂(NMe₂)₂ → Mo(NtBu)(NMe₂)₂* + NtBu*", "outcome": "The potential ranked it behind those above, so DFT didn't follow it."}], "rates": {"about": "Rates are by transition-state theory, from each named method's energies on r²SCAN+rVV10's structures, with a value for each temperature. The spread is the range of the methods' logarithms. rev-vdW-DF2 and optB88-vdW are close kin, so their agreement shows little. Gases are ideal, with their translation, rigid rotation, symmetry number and spin. Calculated vibrations are r²SCAN+rVV10's harmonic ones, of the whole molecule and of the surface's light atoms that it engages. A small imaginary one counts as real, and any under 50 cm⁻¹ is raised to that. Estimated vibrations come from a rule of ours, which turns a gas's rigid motions into soft vibrations and is fitted to calculated ones, so their prefactors are only typical ones. On 919 calculated states, most of them outside that fit, it misses the free energy's thermal part by 12% on average (about 13-fold in a rate at 280 °C), and by far more with bulky ligands, so it's shifted to match a like calculated state where there is one. Every site is taken to cover 0.2 nm², to match the calculated one, to ignore its neighbours and to trap each molecule that strikes it while it's empty. Desorption follows from that by detailed balance. “At once” marks a constant over kT/h, about 10¹³ s⁻¹, where this theory fails and no spread is given. A reaction's rate is how fast an unreacted site is converted for good, if that were its only reaction. A product can fall back until its by-product leaves, or until a further step uses it up, which is assumed to take a second. Only the time that a site spends unreacted is counted, so a rate can exceed that step's. An H atom that splits off an arriving molecule on a metal is assumed not to return. The rate includes the wait for a molecule, so it can't exceed the collisions, and methods that all reach that limit may still differ on the barrier. Tunnelling, other conformers and a weakly bound molecule's free gliding are left out, so the spread isn't the whole error. These are single steps on an ideal face, and not rates of growth.", "celsius": [150, 250, 350, 450], "gas_pressure_Pa": 10, "log10_collisions_with_a_site_per_second": [4.2, 4.1, 4.1, 4.0], "the_whole_molecule": {"vibrations": "calculated", "entropy_of_adsorption_J_per_mol_K_at_250_C_and_1_bar": -315, "desorption": {"log10_prefactor_per_second_at_250_C": 24.3, "arrhenius_activation_energy_eV_at_250_C": {"r²SCAN+rVV10": 3.77, "rev-vdW-DF2": 2.88, "optB88-vdW": 3.04}, "log10_rate_constant_per_second": {"r²SCAN+rVV10": [-20.6, -12.0, -6.1, -2.0], "rev-vdW-DF2": [-10.0, -3.5, 1.0, 4.2], "optB88-vdW": [-11.9, -5.0, -0.3, 3.1], "spread": [10.6, 8.5, 7.1, 6.2]}}, "log10_share_of_sites_taken_if_it_did_not_react": {"r²SCAN+rVV10": [0.0, 0.0, 0.0, 0.0], "rev-vdW-DF2": [0.0, 0.0, 0.0, -0.4], "optB88-vdW": [0.0, 0.0, 0.0, 0.0], "spread": [0.0, 0.0, 0.0, 0.4]}}, "reactions": [{"equation": "Mo(NtBu)₂(NMe₂)₂ → C₁₂H₂₉MoN₄* + H*, by C–H scission", "vibrations": "calculated and estimated", "over_its_transition_state_from_the_bound_molecule": {"log10_prefactor_per_second_at_250_C": 13.0, "arrhenius_activation_energy_eV_at_250_C": {"r²SCAN+rVV10": 0.57, "rev-vdW-DF2": 0.6, "optB88-vdW": 0.72}, "log10_rate_constant_per_second": {"r²SCAN+rVV10": [6.2, 7.5, 8.4, 9.0], "rev-vdW-DF2": [5.9, 7.3, 8.2, 8.9], "optB88-vdW": [4.4, 6.1, 7.2, 8.0], "spread": [1.8, 1.4, 1.2, 1.0]}}, "log10_reverse_rate_constant_per_second": {"r²SCAN+rVV10": [-0.9, 1.6, 3.4, 4.6], "rev-vdW-DF2": [-0.2, 2.2, 3.9, 5.1], "optB88-vdW": [-0.5, 2.0, 3.7, 4.9], "spread": [0.7, 0.6, 0.5, 0.5]}, "log10_chance_that_a_colliding_molecule_reacts_before_it_leaves": {"r²SCAN+rVV10": [0.0, 0.0, 0.0, 0.0], "rev-vdW-DF2": [0.0, 0.0, 0.0, 0.0], "optB88-vdW": [0.0, 0.0, 0.0, 0.0], "spread": [0.0, 0.0, 0.0, 0.0]}, "log10_rate_per_site_per_second_if_it_were_the_only_reaction": {"r²SCAN+rVV10": [4.1, 4.1, 4.1, 4.0], "rev-vdW-DF2": [4.1, 4.1, 4.1, 4.0], "optB88-vdW": [4.0, 4.1, 4.1, 4.0], "spread": [0.1, 0.0, 0.0, 0.0]}}, {"equation": "Mo(NtBu)₂(NMe₂)₂ → Mo(NtBu)₂(NMe₂)* + NMe₂*", "note": "By r²SCAN+rVV10 at 150 °C its product mostly falls back, so its rate rests on the assumed further step, and would be higher if that is quicker, as when its parts move apart on the metal or one of them desorbs.", "vibrations": "calculated", "over_its_transition_state_from_the_bound_molecule": {"log10_prefactor_per_second_at_250_C": 13.1, "log10_rate_constant_per_second": {"r²SCAN+rVV10": [8.8, 9.6, 10.2, 10.6], "rev-vdW-DF2": [9.0, 9.8, 10.3, 10.7], "optB88-vdW": [9.2, 9.9, 10.4, 10.8], "spread": [0.4, 0.3, 0.2, 0.2]}}, "log10_rate_per_site_per_second_if_it_were_the_only_reaction": {"r²SCAN+rVV10": [3.3, 2.8, 2.5, 2.2], "rev-vdW-DF2": [2.9, 2.5, 2.2, 1.6], "optB88-vdW": [2.8, 2.4, 2.1, 1.9], "spread": [0.5, 0.4, 0.4, 0.6]}}]}, "notes_on_the_results": {"doubts": ["The program warned of the electronic state or energy of the surface alone (unconfirmed nonmagnetic state).", "The program warned of the electronic state or energy of the bound molecule (unconfirmed nonmagnetic state)."]}, "run_times": ["placing of the adsorbate's starts, by geometry alone: 11 s on 4 vCPUs (Intel Xeon).", "relaxations with a learned potential, and not DFT, 2 runs (111 atoms): 2 to 47 s each on one shared H100.", "anneals by molecular dynamics, and relaxations with a learned potential, and not DFT, 3 runs (111 atoms): 34 to 66 s each on one shared H100.", "search for poses with the learned potential PET-MAD-S 1.6.0 and D3 (111 atoms): 1,613 s on 16 vCPUs (AMD EPYC).", "r²SCAN+rVV10 relaxation, with the learned potential PET-MAD choosing the steps, 9 runs (64 to 111 atoms): 144 to 2,565 s each on 16 vCPUs (AMD EPYC, Intel Xeon).", "r²SCAN+rVV10 single point, with a search for lower electronic states, 9 runs (64 to 111 atoms): 2,358 to 8,556 s each on 16 vCPUs (AMD EPYC, Intel Xeon).", "r²SCAN+rVV10 relaxation of a molecule in the DFT code, with the learned potential PET-MAD choosing the steps (47 atoms): 55 s on 16 vCPUs (AMD EPYC).", "r²SCAN+rVV10 single point of a molecule in the DFT code, with a search for lower electronic states (47 atoms): 70 s on 16 vCPUs (AMD EPYC).", "search for the step's paths with the learned potential PET-MAD and D3(BJ), 3 runs (111 atoms): 3,363 to 3,947 s each on 32 vCPUs (AMD EPYC, Intel Xeon).", "r²SCAN+rVV10 search for saddles and their ends in the DFT code, with the learned potential PET-MAD choosing the steps, 2 runs (111 atoms): 2,401 to 4,632 s each on 32 vCPUs (AMD EPYC, Intel Xeon).", "rev-vdW-DF2 single point, with a search for lower electronic states, 3 runs (64 to 111 atoms): 351 to 662 s each on 16 vCPUs (AMD EPYC).", "optB88-vdW single point, with a search for lower electronic states, 3 runs (64 to 111 atoms): 359 to 716 s each on 16 vCPUs (AMD EPYC).", "RPBE single point, with a search for lower electronic states, 3 runs (64 to 111 atoms): 391 to 1,677 s each on 16 vCPUs (AMD EPYC, Intel Xeon).", "rev-vdW-DF2 single point of a molecule in the DFT code, with a search for lower electronic states (47 atoms): 52 s on 16 vCPUs (Intel Xeon).", "optB88-vdW single point of a molecule in the DFT code, with a search for lower electronic states (47 atoms): 29 s on 16 vCPUs (AMD EPYC).", "RPBE single point of a molecule in the DFT code, with a search for lower electronic states (47 atoms): 45 s on 16 vCPUs (Intel Xeon).", "rev-vdW-DF2 single points on 3 structures in the DFT code, with a search for lower electronic states, 2 runs (111 atoms): 2,453 to 5,996 s each on 16 vCPUs (Intel Xeon).", "optB88-vdW single points on 3 structures in the DFT code, with a search for lower electronic states, 2 runs (111 atoms): 1,799 to 5,032 s each on 16 vCPUs (AMD EPYC, Intel Xeon).", "RPBE single points on 3 structures in the DFT code, with a search for lower electronic states, 2 runs (111 atoms): 1,688 to 1,936 s each on 16 vCPUs (AMD EPYC).", "a run of the DFT code that needed more memory (111 atoms): 1,015 s on 16 vCPUs (AMD EPYC).", "r²SCAN+rVV10 single point, with a search for lower electronic states (111 atoms): 2,740 s on 32 vCPUs (Intel Xeon).", "r²SCAN+rVV10 force constants by finite differences in the DFT code, 43 runs (47 to 111 atoms): 964 to 5,985 s each on 16 vCPUs (AMD EPYC, Intel Xeon)."]}